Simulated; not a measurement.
{"formula": "Tl2BiSbTe4", "space_group": "P2/m", "property": "Mössbauer parameters", "of": {"nucleus": "121Sb"}, "method": {"name": "r²SCAN+rVV10", "program": "dft", "known_error": "These runs use's own PAW data, which differ from the ground state's."}, "notes": ["The parameters are for atoms at rest. Velocities are for the γ ray of 37.13 keV. The coupling is eQVzz, for the ground level's tabulated quadrupole moment Q of −543 mb (Stone, IAEA, INDC(NDS)-0833, 2021).", "Spin–orbit coupling is left out, which can move the gradients at and beside Tl, Bi, Sb and Te. In our tests it moved some heavy elements' by next to nothing, and Bi's in Bi₂Se₃ by over half.", "Where the asymmetry is near 1, the signs and Vzz's axis say little.", "The remaining notes are on the crystal's structure and ground state.", "Without spin–orbit coupling, the gap in r²SCAN+rVV10 of a compound of Pb, Bi or Po can be far wider than the real one, as it is in PbTe and Bi₂Te₃.", "With spin–orbit coupling a gap in r²SCAN+rVV10 is usually too narrow, so it needn't be nearer the real one than the gap without."], "values": {"sites": {"Sb": {"isomer_shift_mm_per_s": -6.75, "quadrupole_coupling_mm_per_s": 0.36, "Vzz_1e21_V_per_m2": -0.82, "asymmetry": 0.82, "Vzz_axis": "at 51° to its shortest bond (to Te)"}}}, "structure": {"cell": {"a": 7.76, "b": 4.48, "c": 8.24, "beta": 108.25}, "sites": [["Tl", "1a", 0, 0, 0], ["Tl", "1e", 0.5, 0.5, 0], ["Bi", "1f", 0, 0.5, 0.5], ["Sb", "1g", 0.5, 0, 0.5], ["Te", "2m", 0.2461, 0, 0.7246], ["Te", "2n", 0.2642, 0.5, 0.2782]], "relaxed_in": "r²SCAN+rVV10", "starting_structure": "a calculated one from the Materials Project"}, "ground_state": {"method": "r²SCAN+rVV10", "program": "dft", "energy_above_hull_meV_per_atom": 2, "magnetic_order": "none"}, "notes_on_the_results": {"notes": ["By Löwdin's projections in the DFT code, Sb's valence shell holds 1.95 s and 2.67 p electrons, of which the p orbital along the axis of Vzz holds 0.89 electrons, and the two across it 0.89 each on average. These counts move charge from anions to cations, so they compare only between sites with like neighbours, and to about 0.03 electron. In our tests an imbalance of under 0.2 electron followed the gradient poorly. In a few test crystals an s electron was worth about −19 mm/s of shift, and a p electron +1.", "The isomer shift is against InSb, from the density at the nucleus by a straight line that is fitted to the measured shifts of 16 sites. How well it ranks similar crystals hasn't been tested."]}, "run_times": {"this_property": ["r²SCAN+rVV10 single point with electric field gradients (8 atoms, 1,458 k-points): 46 s on 16 vCPUs (Intel Xeon).", "r²SCAN+rVV10 single point with electric field gradients on a coarser k-mesh as a check (8 atoms, 686 k-points): 66 s on 4 vCPUs (Intel Xeon).", "r²SCAN+rVV10 single point (8 atoms, 140 k-points): 29 s on 4 vCPUs (AMD EPYC).", "Together these used 19 vCPU-minutes."]}}